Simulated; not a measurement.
{"formula": "MoCrRuPt", "space_group": "Pmmm", "property": "Mössbauer parameters", "of": {"nucleus": "99Ru"}, "method": {"name": "r²SCAN", "program": "dft", "known_error": "In our tests its isomer shifts missed 11 measured ones by 0.06 mm/s on average, of a range of 1.9."}, "notes": ["The parameters are for atoms at rest. Velocities are for the γ ray of 89.4 keV. The coupling is eQVzz, for the excited level's tabulated quadrupole moment Q of +231 mb (Stone, IAEA, INDC(NDS)-0833, 2021).", "The hyperfine field rests on the calculated magnetic order, leaves out its orbital and dipolar parts, which can be as large, and isn't given as a value. In our tests on two oxides, with parallel spins, it was 0.9 and 2.9 times the measured one.", "The isomer shift is against Ru metal, from the density at the nucleus by a straight line that is fitted to the measured shifts of 11 sites. Four of those are complex ions, which we calculated in salts of our own choice. We haven't compared this nucleus's calculated couplings with measured ones.", "Spin–orbit coupling is left out, which can move the gradients at and beside Pt. In our tests it moved some heavy elements' by next to nothing, and Bi's in Bi₂Se₃ by over half.", "The gradients are those of the magnetic state, whose order, uneven filling of the orbitals or slight distortion can give a site a gradient or an asymmetry that the structure's symmetry forbids.", "Where the asymmetry is near 1, the signs and Vzz's axis say little.", "The remaining notes are on the crystal's structure and ground state.", "r²SCAN puts the magnetic metals Cr, Fe and Co too low in energy beside many of their compounds, so one that has been made can seem unstable, most of all where that element is among its competing phases.", "r²SCAN can give a metal moments that are too large, or that the real one lacks, and can choose the wrong order."], "values": {"sites": {"Ru": {"isomer_shift_mm_per_s": -0.05, "quadrupole_coupling_mm_per_s": -0.23, "Vzz_1e21_V_per_m2": -2.94, "asymmetry": 0.89, "Vzz_axis": "along c", "contact_hyperfine_field_T": null}}}, "structure": {"cell": {"a": 3.766, "b": 3.81, "c": 3.975}, "sites": [["Mo", "1a", 0, 0, 0], ["Cr", "1d", 0.5, 0, 0.5], ["Ru", "1f", 0.5, 0.5, 0], ["Pt", "1g", 0, 0.5, 0.5]], "relaxed_in": "r²SCAN", "starting_structure": "a calculated one from the Alexandria database"}, "ground_state": {"method": "r²SCAN", "program": "dft", "energy_above_hull_meV_per_atom": 130, "magnetic_order": "ferrimagnetic"}, "notes_on_the_results": {"notes": ["At Ru the calculation gives a contact hyperfine field of −8.2 T, counted as positive along the crystal's net spin moment.", "By Löwdin's projections, Ru's d orbitals hold 7.32 electrons, and dxy + dx²−y² − (dxz + dyz)/2 − dz² is −0.04, with z along the axis of Vzz. These counts move charge from anions to cations, so they compare only between sites with like neighbours, and to about 0.03 electron. A positive imbalance makes Vzz more positive, but uneven p orbitals, which aren't counted, often outweigh it."]}, "run_times": {"this_property": ["r²SCAN single point with electric field gradients, 2 runs (4 atoms, spin-polarised): 54 s (6,720 k-points) and 2.3 min (17,556 k-points) on 16 vCPUs.", "r²SCAN single point (4 atoms, 4,050 k-points, spin-polarised): 59 s on 16 vCPUs (Intel Xeon).", "Together these used 66 vCPU-minutes."]}}